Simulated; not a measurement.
{"formula": "NaIn2NpBr6", "space_group": "R3", "property": "relaxed structure and formation energy", "method": {"name": "r²SCAN+U (U = 1 eV on Np)", "program": "dft", "known_error": "On 18 oxides and halides of Np and Pu in our tests, each left out of the fit of its elements' energies, it missed measured formation enthalpies by 0.04 eV per atom on average, but, partly against estimated enthalpies, it put some halides 0.05 to 0.27 too low."}, "notes": ["A learned potential took the relaxation's first steps, and DFT finished it. No distortion of lower symmetry was looked for, except any that an order of spins or orbitals brings, so the crystal may be unstable against one.", "The values with spin–orbit coupling rest on a further run, with no atom moved and the spins started along c. All the others leave it out.", "The hull is built from a list of measured and predicted phases of these elements, in the same method. Most of those were relaxed by a learned potential and then loosely by DFT, which in a few left the potential's cell as it was.", "The energies of the metals with a U, and of O₂, F₂ and Cl₂, each have a shift that is fitted to measured formation enthalpies.", "In our tests on halides, partly against estimated enthalpies, the method favoured trivalent Np too much, by up to 0.25 eV per atom, which bears on the energy above the hull.", "A label such as In1 counts that element's sites, in the structure's order.", "The formation energy is relative to bcc Na, tetragonal In, Np's fitted energy and solid Br₂.", "Our list of phases has no other structure of this formula, so none was compared.", "The moments on neptunium are the spins alone, without the orbital moment, which opposes the spin and is usually as large or larger. The real moments on neptunium, and their order, may be quite different, or they may vanish.", "Neptunium has no stable isotope, so this crystal is radioactive.", "The formation energy isn't corrected for spin–orbit coupling.", "In our tests on NpO₂ and PuO₂, the gap in r²SCAN+U was 0.9 to 1.4 eV too narrow (against the measured gaps in McCleskey et al., J. Appl. Phys. 113, 013515, 2013).", "r²SCAN+U can choose the wrong magnetic order, or give one to a crystal that really has none."], "caution": "Some of these results are doubtful; see the notes after them.", "structure": {"cell": {"a": 7.971, "c": 19.827}, "sites": [["Na", "3a", 0, 0, 0], ["In", "3a", 0, 0, 0.2131], ["In", "3a", 0, 0, 0.717], ["Np", "3a", 0, 0, 0.5046], ["Br", "9b", 0.009, 0.5895, 0.7617], ["Br", "9b", 0.026, 0.4163, 0.265]], "relaxed_in": "r²SCAN+U (U = 1 eV on Np)", "before_relaxation": {"source": "a calculated one from the Alexandria database", "space_group": "R3", "cell": {"a": 7.977, "c": 20.315}, "sites": [["Na", "3a", 0, 0, 0], ["In", "3a", 0, 0, 0.2089], ["In", "3a", 0, 0, 0.7123], ["Np", "3a", 0, 0, 0.505], ["Br", "9b", 0.0023, 0.5912, 0.7619], ["Br", "9b", 0.0263, 0.4127, 0.2619]]}}, "values": {"formation_energy_eV_per_atom": -1.43, "energy_above_hull_meV_per_atom": 37, "band_gap_eV": 2.79, "gap_is_direct": true, "least_direct_gap_eV": 2.79, "density_g_per_cm3": 4.43, "volume_Å3_per_atom": 36.37, "magnetic_order": "ferromagnetic", "kind_of_order_is_decided_in_this_method": false, "net_moment_μB_per_formula_unit": 4.0, "band_gap_with_spin_orbit_eV": 2.73, "dimensions_of_bonding": 3, "is_polar": true, "nearest_neighbours_Å": {"Np–Br": 2.89, "Na–Br": 2.93, "In–Br": 3.26}, "neighbours": {"Na": "6 Br (3 at 2.93 and 3 at 3.00 Å) [NaBr₆ octahedron, angles 85 to 100°]", "In1": "6 Br (3 at 3.31 and 3 at 3.38 Å)", "In2": "6 Br (3 at 3.26 and 3 at 3.42 Å)", "Np": "6 Br (3 at 2.89 and 3 at 2.92 Å) [NpBr₆ octahedron, angles 84 to 95°]", "Br1": "1 Np at 2.89 Å, 1 Na at 3.00 Å and 2 In at 3.31 and 3.42 Å", "Br2": "1 Np at 2.92 Å, 1 Na at 2.93 Å and 2 In at 3.26 and 3.38 Å"}, "lowest_mixture_of_other_formulas": [{"formula": "In2NpBr5", "space_group": "Pnma", "share_of_atoms": 0.8, "formation_energy_eV_per_atom": -1.382, "structure_is_from": "Alexandria"}, {"formula": "NaBr", "space_group": "Fm-3m", "share_of_atoms": 0.2, "formation_energy_eV_per_atom": -1.807, "structure_is_from": "the Materials Project"}], "energy_above_that_mixture_meV_per_atom": 37}, "notes_on_the_results": {"notes": ["Through its 6 Br, Na shares a face with 1 In, edges with 3 In, and corners with 3 In and 6 Np. Through its 6 Br, In1 shares a face with 1 Na, edges with 3 Np, and corners with 3 Na and 6 In (In–Br–In 113 to 119°). Through its 6 Br, In2 shares a face with 1 Np, edges with 3 Na, and corners with 6 In (In–Br–In 113 to 119°) and 3 Np. Through its 6 Br, Np shares a face with 1 In, edges with 3 In, and corners with 6 Na and 3 In.", "The magnetic order is undecided, since the lowest states are too close to rank with confidence. The spins lie 8.0 Å or more apart and hardly couple, so they would be paramagnetic at all but the lowest temperatures.", "Occupations of the f shells' natural orbitals, out of 1 for each spin, with U = 1 eV on Np: Np, majority 1.00 × 4, 0.04 × 2, 0.01 and minority 0.03 × 3, 0.01 × 3, 0.00. These 5f orbitals are found without spin–orbit coupling, which would mix them, so the real states are combinations of them.", "The electrons with a U may settle in several states, and this is the lowest that a search found in this cell.", "The band gap is direct, at the zone-boundary point k = (0, 0, 1.5). Both edges of the gap belong to the majority spin. Here k is in the reciprocal axes of the conventional cell."]}, "run_times": {"relaxation_and_ground_state": ["The learned potential PET-OMat, first guess at the structure, which DFT may not use (10 atoms): 7 s on 4 vCPUs (AMD EPYC).", "r²SCAN+U single point, 7 runs (spin-polarised): from 23 s (10 atoms, 16 k-points, light settings) to 81 s (10 atoms, 3×3×3 k-mesh) on 4 vCPUs (Intel Xeon), summing to 4.9 min.", "r²SCAN+U single point, 2 runs (20 atoms, 16 k-points, spin-polarised, light settings): 23 s each on 16 vCPUs (Intel Xeon).", "r²SCAN+U search for the lowest filling of the orbitals, 2 runs (10 atoms, 2×2×2 k-mesh, spin-polarised, light settings): 30 to 34 s each on 4 vCPUs (Intel Xeon).", "r²SCAN+U relaxation, 4 runs (spin-polarised): from 66 s (10 atoms, 5×5×5 k-mesh, 2 steps) to 10 min (20 atoms, 64 k-points, 2 steps) on 16 vCPUs (Intel Xeon), summing to 15 min.", "r²SCAN+U single point with band energies, 2 runs (10 atoms, 128 k-points, spin-polarised): 54 s (bands at 28 k-points) and 56 s (bands at 47 k-points) on 16 vCPUs (Intel Xeon).", "r²SCAN+U single point with band energies (10 atoms, 16 k-points, bands at 14 k-points, spin-polarised): 59 s on 4 vCPUs (Intel Xeon).", "r²SCAN+U+SOC single point with band energies (10 atoms, 16 k-points, bands at 14 k-points): 80 s on 16 vCPUs (Intel Xeon).", "Together these used 5.6 vCPU-hours."]}}